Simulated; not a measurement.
{"formula": "C15H18N2O4S", "space_group": "P-1", "property": "electric field gradients and quadrupole couplings", "method": {"name": "r²SCAN+rVV10", "program": "dft", "known_error": "In our tests on 74 crystals, 83 quadrupole couplings of various elements lay typically 10% from the measured ones, and within 25% four times in five, though small ones can be far off."}, "notes": ["The gradients are for atoms at rest. Vzz is the tensor's principal value of largest size. A coupling is the size of eQVzz/h, for the isotope's tabulated quadrupole moment Q (Stone, IAEA, INDC(NDS)-0833, 2021). A site's number counts its element's sites in the structure's order.", "Our tests had no ²H, and no ¹⁴N in a molecule. Where water or a CH₃, NH₃ or NH₄ group turns, a measured coupling is an average, and can be far smaller.", "The remaining notes are on the crystal's structure and ground state.", "In a crystal of molecules, the gap in r²SCAN+rVV10 was typically 35 to 45% narrower than by G₀W₀ in our tests."], "caution": "Some of these results are doubtful; see the notes after them.", "values": {"sites": {"C1": {"Vzz_1e21_V_per_m2": -3.35, "asymmetry": 0.88}, "C2": {"Vzz_1e21_V_per_m2": 5.41, "asymmetry": 0.01}, "C3": {"Vzz_1e21_V_per_m2": 0.81, "asymmetry": 0.33}, "C4": {"Vzz_1e21_V_per_m2": 0.84, "asymmetry": 0.53}, "C5": {"Vzz_1e21_V_per_m2": 2.06, "asymmetry": 0.95}, "C6": {"Vzz_1e21_V_per_m2": 1.71, "asymmetry": 0.78}, "C7": {"Vzz_1e21_V_per_m2": 2.71, "asymmetry": 0.2}, "C8": {"Vzz_1e21_V_per_m2": -1.44, "asymmetry": 0.66}, "C9": {"Vzz_1e21_V_per_m2": 0.76, "asymmetry": 0.13}, "C10": {"Vzz_1e21_V_per_m2": 2.96, "asymmetry": 0.16}, "C11": {"Vzz_1e21_V_per_m2": 4.84, "asymmetry": 0.08}, "C12": {"Vzz_1e21_V_per_m2": -2.24, "asymmetry": 0.06}, "C13": {"Vzz_1e21_V_per_m2": -2.41, "asymmetry": 0.66}, "C14": {"Vzz_1e21_V_per_m2": 0.69, "asymmetry": 0.17}, "C15": {"Vzz_1e21_V_per_m2": 2.8, "asymmetry": 0.27}, "H1": {"Vzz_1e21_V_per_m2": 2.63, "asymmetry": 0.22, "isotope": "2H", "quadrupole_coupling_size_MHz": 0.182, "highest_NQR_line_MHz": 0.146}, "H2": {"Vzz_1e21_V_per_m2": 2.79, "asymmetry": 0.02, "isotope": "2H", "quadrupole_coupling_size_MHz": 0.193, "highest_NQR_line_MHz": 0.146}, "H3": {"Vzz_1e21_V_per_m2": 2.74, "asymmetry": 0.04, "isotope": "2H", "quadrupole_coupling_size_MHz": 0.189, "highest_NQR_line_MHz": 0.144}, "H4": {"Vzz_1e21_V_per_m2": 2.77, "asymmetry": 0.03, "isotope": "2H", "quadrupole_coupling_size_MHz": 0.192, "highest_NQR_line_MHz": 0.145}, "H5": {"Vzz_1e21_V_per_m2": 2.79, "asymmetry": 0.03, "isotope": "2H", "quadrupole_coupling_size_MHz": 0.193, "highest_NQR_line_MHz": 0.146}, "H6": {"Vzz_1e21_V_per_m2": 2.9, "asymmetry": 0.06, "isotope": "2H", "quadrupole_coupling_size_MHz": 0.201, "highest_NQR_line_MHz": 0.153}, "H7": {"Vzz_1e21_V_per_m2": 2.75, "asymmetry": 0.03, "isotope": "2H", "quadrupole_coupling_size_MHz": 0.19, "highest_NQR_line_MHz": 0.144}, "H8": {"Vzz_1e21_V_per_m2": 2.82, "asymmetry": 0.02, "isotope": "2H", "quadrupole_coupling_size_MHz": 0.195, "highest_NQR_line_MHz": 0.147}, "H9": {"Vzz_1e21_V_per_m2": 2.76, "asymmetry": 0.02, "isotope": "2H", "quadrupole_coupling_size_MHz": 0.19, "highest_NQR_line_MHz": 0.144}, "H10": {"Vzz_1e21_V_per_m2": 2.69, "asymmetry": 0.09, "isotope": "2H", "quadrupole_coupling_size_MHz": 0.186, "highest_NQR_line_MHz": 0.144}, "H11": {"Vzz_1e21_V_per_m2": 2.88, "asymmetry": 0.04, "isotope": "2H", "quadrupole_coupling_size_MHz": 0.199, "highest_NQR_line_MHz": 0.151}, "H12": {"Vzz_1e21_V_per_m2": 2.84, "asymmetry": 0.03, "isotope": "2H", "quadrupole_coupling_size_MHz": 0.196, "highest_NQR_line_MHz": 0.149}, "H13": {"Vzz_1e21_V_per_m2": 2.78, "asymmetry": 0.03, "isotope": "2H", "quadrupole_coupling_size_MHz": 0.192, "highest_NQR_line_MHz": 0.145}, "H14": {"Vzz_1e21_V_per_m2": 2.86, "asymmetry": 0.07, "isotope": "2H", "quadrupole_coupling_size_MHz": 0.198, "highest_NQR_line_MHz": 0.152}, "H15": {"Vzz_1e21_V_per_m2": 2.74, "asymmetry": 0.02, "isotope": "2H", "quadrupole_coupling_size_MHz": 0.189, "highest_NQR_line_MHz": 0.143}, "H16": {"Vzz_1e21_V_per_m2": 2.69, "asymmetry": 0.08, "isotope": "2H", "quadrupole_coupling_size_MHz": 0.186, "highest_NQR_line_MHz": 0.143}, "H17": {"Vzz_1e21_V_per_m2": 2.75, "asymmetry": 0.03, "isotope": "2H", "quadrupole_coupling_size_MHz": 0.19, "highest_NQR_line_MHz": 0.144}, "H18": {"Vzz_1e21_V_per_m2": 2.8, "asymmetry": 0.03, "isotope": "2H", "quadrupole_coupling_size_MHz": 0.193, "highest_NQR_line_MHz": 0.146}, "O1": {"Vzz_1e21_V_per_m2": 15.9, "asymmetry": 0.42, "isotope": "17O", "quadrupole_coupling_size_MHz": 9.85, "highest_NQR_line_MHz": 2.86}, "O2": {"Vzz_1e21_V_per_m2": -14.8, "asymmetry": 0.03, "isotope": "17O", "quadrupole_coupling_size_MHz": 9.19, "highest_NQR_line_MHz": 2.76}, "O3": {"Vzz_1e21_V_per_m2": 15.3, "asymmetry": 0.41, "isotope": "17O", "quadrupole_coupling_size_MHz": 9.44, "highest_NQR_line_MHz": 2.75}, "O4": {"Vzz_1e21_V_per_m2": -13.0, "asymmetry": 0.39, "isotope": "17O", "quadrupole_coupling_size_MHz": 8.04, "highest_NQR_line_MHz": 2.35}, "N1": {"Vzz_1e21_V_per_m2": -7.45, "asymmetry": 0.42, "Vzz_axis": "at 85° to the line to its nearest atom, an H", "isotope": "14N", "quadrupole_coupling_size_MHz": 3.68, "highest_NQR_line_MHz": 3.15}, "N2": {"Vzz_1e21_V_per_m2": -5.96, "asymmetry": 0.58, "Vzz_axis": "at 57° to its shortest bond (to C)", "isotope": "14N", "quadrupole_coupling_size_MHz": 2.94, "highest_NQR_line_MHz": 2.63}, "S": {"Vzz_1e21_V_per_m2": 18.0, "asymmetry": 0.85, "isotope": "33S", "quadrupole_coupling_size_MHz": 30.2, "highest_NQR_line_MHz": 16.8}}}, "structure": {"cell": {"a": 6.241, "b": 10.602, "c": 11.433, "alpha": 75.77, "beta": 89.22, "gamma": 81.74}, "sites": [["C", "2i", 0.004, 0.045, 0.16], ["C", "2i", 0.0787, 0.4764, 0.2421], ["C", "2i", 0.1056, 0.5657, 0.3246], ["C", "2i", 0.1123, 0.4731, 0.846], ["C", "2i", 0.1128, 0.6741, 0.6105], ["C", "2i", 0.1928, 0.9738, 0.7681], ["C", "2i", 0.2319, 0.0987, 0.7052], ["C", "2i", 0.2544, 0.852, 0.4738], ["C", "2i", 0.2863, 0.4502, 0.1755], ["C", "2i", 0.344, 0.8623, 0.7673], ["C", "2i", 0.3149, 0.9397, 0.0841], ["C", "2i", 0.4222, 0.1091, 0.642], ["C", "2i", 0.425, 1.0025, 0.3583], ["C", "2i", 0.4133, 0.8021, 0.0825], ["C", "2i", 0.4656, 0.1266, 0.2946], ["H", "2i", 0.031, 0.1273, 0.4398], ["H", "2i", 0.0415, 0.417, 0.6256], ["H", "2i", 0.0805, 0.3826, 0.9096], ["H", "2i", 0.1425, 0.6597, 0.2697], ["H", "2i", 0.1312, 0.5454, 0.8973], ["H", "2i", 0.1157, 0.1843, 0.7065], ["H", "2i", 0.2405, 0.5231, 0.3884], ["H", "2i", 0.2618, 0.4522, 0.7999], ["H", "2i", 0.2723, 0.3773, 0.1243], ["H", "2i", 0.2631, 0.9997, -0.0057], ["H", "2i", 0.3081, 0.7671, 0.8174], ["H", "2i", 0.3159, 0.5414, 0.1128], ["H", "2i", 0.2977, 0.7553, 0.0431], ["H", "2i", 0.3466, 0.211, 0.2948], ["H", "2i", 0.4241, 0.4162, 0.2387], ["H", "2i", 0.4252, 0.991, 0.122], ["H", "2i", 0.4413, 0.1958, 0.9718], ["H", "2i", 0.4585, 0.7437, 0.1737], ["O", "2i", 0.0553, 0.3432, 0.318], ["O", "2i", 0.0492, 0.1513, 0.1053], ["O", "2i", 0.1263, 0.9302, 0.1588], ["O", "2i", 0.2651, 0.5919, 0.601], ["N", "2i", 0.0936, 0.8034, 0.5449], ["N", "2i", 0.243, 0.9779, 0.4238], ["S", "2i", 0.4871, 0.7507, 0.4451]], "relaxed_in": "r²SCAN+rVV10", "starting_structure": "a measured one from the Crystallography Open Database"}, "ground_state": {"method": "r²SCAN+rVV10", "program": "dft", "energy_above_hull_meV_per_atom": 157, "magnetic_order": "none"}, "notes_on_the_results": {"notes": ["By Löwdin's projections, N1's p orbital along the axis of Vzz holds 1.59 electrons, and the two across it 1.24 each on average; N2's p orbital along the axis of Vzz holds 1.53 electrons, and the two across it 1.21 each on average. These counts move charge from anions to cations, so they compare only between sites with like neighbours, and to about 0.03 electron. In our tests such counts followed large changes of a gradient, but not always those of about 10%.", "Where the asymmetry is near 1, Vzz's sign and axis say little.", "The remaining notes are on the crystal's structure and ground state.", "The crystal's relaxation moved far from the starting structure.", "Its volume ends 8% smaller than in the measured structure from which it began. The calculation leaves out thermal and zero-point expansion."]}, "run_times": {"this_property": ["r²SCAN+rVV10 single point with electric field gradients (80 atoms, 72 k-points): 45 s on 16 vCPUs (Intel Xeon).", "r²SCAN+rVV10 single point (80 atoms, 72 k-points): 1.7 min on 16 vCPUs (Intel Xeon).", "Together these used 40 vCPU-minutes."]}}